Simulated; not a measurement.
{"formula": "YCrF5", "space_group": "P2_1/c", "property": "band gap", "method": {"name": "HSE06, without phonons or spin–orbit coupling", "program": "dft", "known_error": "In our tests on 44 magnetic insulators of 3d metals, HSE06 missed the measured gap, mostly an edge of absorption, by 0.7 eV on average, and was usually too wide."}, "notes": ["The least direct gap is taken within one spin.", "Excitations within a partly filled d shell can absorb light far below this gap.", "The remaining notes are on the crystal's structure and ground state.", "r²SCAN+U can choose the wrong magnetic order, or give one to a crystal that really has none."], "caution": "The crystal's structure or ground state is in some doubt; see the notes after the results.", "values": {"band_gap_eV": 4.37, "gap_type": "between opposite spins", "valence_top_at": "Γ", "conduction_bottom_at": "Γ", "least_direct_gap_eV": 4.67, "least_direct_gap_at": "Γ", "sizes_of_the_largest_moments_within_atomic_spheres_μB": {"Cr": 3.07}}, "structure": {"cell": {"a": 5.675, "b": 10.336, "c": 8.46, "beta": 105.04}, "sites": [["Y", "4e", 0.0722, 0.2406, 0.3591], ["Cr", "4e", 0.4948, 0.5043, 0.7056], ["F", "4e", 0.1072, 0.2023, 0.6166], ["F", "4e", 0.2079, 0.6001, 0.2343], ["F", "4e", 0.2072, 0.6159, 0.6515], ["F", "4e", 0.35, 0.0989, 0.3503], ["F", "4e", 0.3565, 0.1096, 0.9416]], "relaxed_in": "r²SCAN+U (U = 1 eV on Cr)", "starting_structure": "a calculated one from the Alexandria database"}, "ground_state": {"method": "r²SCAN+U", "program": "dft", "energy_above_hull_meV_per_atom": 94, "band_gap_eV": 3.11, "magnetic_order": "ferromagnetic", "kind_of_order_is_decided_in_this_method": false}, "notes_on_the_results": {"notes": ["The valence top is in the majority spin, and the conduction bottom in the other.", "The remaining notes are on the crystal's structure and ground state.", "The lowest calculated mixture of competing phases rests on the fitted energy of Cr, with which that metal's compounds are usually off by 0.1 eV for each of its atoms, and seldom by over 0.3. Alloys and other metal-rich compounds of Cr are left out in r²SCAN+U, and one of them might lower the mixture.", "The magnetic order is undecided, since the lowest states are too close to rank with confidence.", "The gap depends on the order: in r²SCAN+U and on the same k-points, another state, with opposed spins and no net moment, has a gap that is 0.15 eV wider."]}, "run_times": {"this_property": ["HSE06 single point with band energies (28 atoms, 12 k-points, bands at 6 k-points, spin-polarised): 60 s on 16 vCPUs (AMD EPYC)."]}}